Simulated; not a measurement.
{"fragment": "SiH2I", "formula": "SiH2I", "covered_by": "Ir*, 30 in the cell, or 19.1 a nm²", "face": "IrSi(011)", "about": "Part of a network of reactions for the thermal atomic layer deposition of IrSi on itself. The slab was cut from the crystal at rev-vdW-DF2's lattice (a = 5.556, b = 3.295, c = 6.265 Å), and is 7.4 Å thick, with its lowest 50% of atoms held and Si outermost. In rev-vdW-DF2 it had the lowest surface energy, by only 1 to 3%, of 38 endings of 9 low-index faces that aren't polar, each in its smallest cell, at chemical potentials midway between those of the film's equilibria with its two neighbouring solids. In rev-vdW-DF2's tests of this slab with Cl, CO and an adatom, a finer k-mesh than the energies' moved an energy of adsorption by up to 0.03 eV (1.6%), and more held layers by 0.07 eV (4.1%), where the percentages are of those energies' mean size.", "method": "Plane-wave PAW DFT in our DFT code. rev-vdW-DF2 made the structures and vibrations, from starts that learned potentials proposed, and r²SCAN+rVV10, optB88-vdW and RPBE are single points on those structures. optB88-vdW is close kin to rev-vdW-DF2, so their agreement shows little. RPBE has no dispersion, so it binds large fragments too weakly, to the slab and to each other. A star marks what is adsorbed. Energies are electronic, with no zero-point energy unless they say so. PET-MAD ran with D3 dispersion. The slab is Ir48Si48, with its lowest 48 atoms held, in a cell of 1.57 nm² by 27.5 Å, with a dipole correction. Its k-mesh is 2×2 shifted for structures and 2×2 shifted for energies, which are extrapolated from a Gaussian smearing of 0.2 eV. Each energy had a search for lower electronic states. rev-vdW-DF2's also tested for a magnet, and the other methods have spin only where it found one. In a bond or a structure the slab's atoms are marked (s) and the layer's (l), and z is from the slab's highest atom under the layer alone. Atoms count as bonded within 1.22 times the sum of their covalent radii plus 0.1 Å, and hollows of different stacking aren't told apart. Wavenumbers are with the slab held still, so by the reduced mass the stretch of a bond to one of its atoms is too low, by up to about half where that atom is much the lighter. The layer is held still too, so the stretch of a heavy atom's bond to one of its light atoms can be several times too low. The layer serves as the surface. Its atoms stay near their places in the lowest arrangement found in which all touch the slab, and none of the slab's moves by over about 1.8 Å. Each energy is taken against that layer alone. Whatever the equation names is added to the whole layer. Whether such a layer would form, or last at a process's temperature, isn't tested here.", "the_layer_alone_in_rev-vdW-DF2": {"copies_by_their_bonds": {"Ir to 1 Si": 10, "Ir to 1 Ir and 2 Si": 6, "no bond to the slab": 4, "Ir to 1 Ir": 2, "Ir to 1 Ir and 1 Si": 2, "Ir to 2 Ir and 1 Si": 2, "Ir to 4 Ir and 2 Si": 2, "Ir to 4 Ir and 3 Si": 2}, "contacts_of_bonding_length_between_copies": {"Ir–Ir": 92}}, "known_errors": ["Against 9 binding energies of H, O and small molecules on Ru, Rh and Ir, derived from measurements, the mean absolute error was 0.33 eV (29% of the mean size) in rev-vdW-DF2, 0.49 (43%) in r²SCAN+rVV10, 0.33 (29%) in optB88-vdW and 0.29 (25%) in RPBE. In rev-vdW-DF2, all of them were too strong. RPBE's error is mostly that of NH₃ and two alkanes, which it binds too weakly or not at all. In rev-vdW-DF2, 7 differences between them of over 0.2 eV (0.61 on average) were 25% off, and 100% had the right sign. So rev-vdW-DF2 missed our pass mark (0.2 eV and 25%, with differences under 50% off and 85% right in sign). Trends between faces are barely tested. No measured case had a halogen, a precursor or a large ligand, or was on Mo or a compound.", "That check is of clean faces. Among spectators only two values were checked, water's binding among O on Ru and CO's barrier to burning among O on Rh (with 0.44 of a layer, against the measured 0.5), and the mean absolute error was 0.18 eV (20% of the mean size) in rev-vdW-DF2, 0.33 (37%) in r²SCAN+rVV10, 0.18 (21%) in optB88-vdW and 0.27 (30%) in RPBE. These are too few for a pass.", "A lower arrangement may exist. A fragment that is no step's reactant has seldom had such a start.", "Of 161 random states and tops on covered faces, a search twice as long from another seed found one lower by over 0.1 eV for 29 (18%), by 1.12 eV at most, and only a higher one for 25. It found one for 1 of the 2 that had none.", "In 14 random cases with no spin in the narrower cells, VASP's r²SCAN+rVV10 gave the saddles' heights over their two ends within 0.008 eV of this program's on average (1.0% of their mean size), and 0.04 eV at worst."], "search": "The learned potential PET-MAD relaxed 40 starts, and then 16 changes to the lowest. Another learned potential relaxed the lowest again, with more starts. DFT relaxed 5 of the proposed structures.", "reaction": "SiH4(g) + HI(g) → SiH2I* + 1.5 H2(g)", "its_energy_eV": {"covered": {"rev-vdW-DF2": -2.87, "r²SCAN+rVV10": -3.14, "optB88-vdW": -2.83, "RPBE": -2.07, "range": "1.07 eV, 39% of their mean size (0.31 eV without RPBE)", "signs": "agree"}}, "in_rev-vdW-DF2": {"bonded": "Si to 1 Ir; I to 1 Ir", "bonds_to_the_slab_Å": {"Si1–Ir(l)": [2.27], "I4–Ir(l)": [2.67]}, "own_bonds_Å": {"Si1–H2": 1.49, "Si1–H3": 1.5, "Si1–I4": 2.66}, "bader_charge_e": 0.74, "bader_charges_e": {"Si1": 2.21, "H2": -0.63, "H3": -0.62, "I4": -0.22}, "work_function_eV": {"the_layer_alone": 5.57, "with_it": 5.17}, "wavenumbers_cm-1": "26 41 55 115 217 356 448 564 663 903 2123 2142", "structure_Å": "Si1 0.00 0.00 4.76; H2 -1.34 -0.47 5.23; H3 1.04 -0.33 5.79; I4 -0.30 2.60 5.24; Ir(l) 0.53 -0.06 2.56; Ir(l) 0.19 2.67 2.62"}, "notes": ["So that value says nothing of the layer's effect, and isn't given."], "doubts": ["Some of these results are doubtful; see the notes after them."], "notes_on_the_results": {"doubts": ["SiH2I* moves distant atoms of the slab or the layer by up to 0.77 Å, so its energy may include a change of the face itself.", "In rev-vdW-DF2 3 of 5 starts of SiH2I* didn't stay as they were. The lowest of those became SiH* + H* + I*, 1.09 eV below the given state, which may be short-lived."]}, "run_times": ["a search for a fragment's layers with the learned potential PET-MAD (132 atoms): 4,849 s on 16 vCPUs (AMD EPYC).", "anneals by molecular dynamics, and relaxations with a learned potential, and not DFT (126 atoms): 136 s on one shared H100.", "relaxations with a learned potential, and not DFT, 2 runs (126 to 130 atoms): 2 to 8 s each on one shared H100.", "rev-vdW-DF2 relaxation of a slab in our DFT code, 10 runs (126 to 130 atoms): 224 to 950 s each on 16 vCPUs (AMD EPYC, Intel Xeon).", "rev-vdW-DF2 single point on a slab in our DFT code, with a search for lower electronic states, 4 runs (126 to 130 atoms): 56 to 1,202 s each on 16 vCPUs (AMD EPYC, Intel Xeon).", "a search for a fragment's poses with the learned potential PET-MAD (130 atoms): 603 s on 16 vCPUs (Intel Xeon).", "r²SCAN+rVV10 single point on a slab in our DFT code, with a search for lower electronic states, 2 runs (126 to 130 atoms): 240 to 380 s each on 16 vCPUs (AMD EPYC).", "optB88-vdW single point on a slab in our DFT code, with a search for lower electronic states, 2 runs (126 to 130 atoms): 52 to 72 s each on 16 vCPUs (AMD EPYC).", "RPBE single point on a slab in our DFT code, with a search for lower electronic states, 2 runs (126 to 130 atoms): 147 to 150 s each on 16 vCPUs (Intel Xeon).", "rev-vdW-DF2 force constants of an adsorbate by finite differences in our DFT code (130 atoms): 1,433 s on 16 vCPUs (Intel Xeon)."]}